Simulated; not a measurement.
{"formula": "Mg16MnAl12", "space_group": "Cm", "property": "Bader charges", "method": {"name": "r²SCAN, with Bader's analysis of the density", "program": "our DFT code", "known_error": "In our tests on over 100 crystals, our DFT code's and VASP's mean charges of an element differed by 0.01 e in the median, and by about 0.3 e at most, in perchlorates, where our DFT code's match a calculation with all the electrons."}, "notes": ["Sites are numbered by element in the order of the structure's list, and are given only where an element's atoms differ by 0.05 e or more.", "A Bader charge is not an oxidation state: in a salt it's usually smaller, and in an alloy it also counts how the atoms share the space.", "Our own script averages the atoms' charges, and gives any maximum of the density on a bond between two like atoms of a non-metal or metalloid to those atoms.", "Electrons between the atoms, as in an electride, count as an atom's unless the density has a maximum there.", "The remaining notes are on the crystal's structure and ground state.", "r²SCAN can give a metal moments that are too large, or that the real one lacks, and can choose the wrong order."], "values": {"mean_charges_e": {"Mg": 1.39, "Mn": -0.88, "Al": -1.78}, "charges_of_unlike_sites_e": {"Mg1": 1.51, "Mg2": 1.45, "Mg3": 1.41, "Mg4": 1.35, "Mg5": 1.35, "Mg6": 1.4, "Mg7": 1.39, "Mg8": 1.38, "Mg9": 1.35, "Mg10": 1.4, "Al1": -1.22, "Al2": -2.16, "Al3": -1.54, "Al4": -1.98, "Al5": -1.93, "Al6": -1.69, "Al7": -1.86}, "mean_basin_volumes_Å3": {"Mg": 8.0, "Mn": 25.8, "Al": 34.0}}, "structure": {"cell": {"a": 10.403, "b": 14.721, "c": 8.96, "beta": 124.97}, "sites": [["Mg", "2a", 0, 0, 0], ["Mg", "2a", 0.0117, 0, 0.653], ["Mg", "2a", 0.3436, 0, 0.3492], ["Mg", "2a", 0.6026, 0, 0.2904], ["Mg", "4b", 0.0136, 0.3018, 0.3177], ["Mg", "4b", 0.0365, 0.3613, 0.9952], ["Mg", "4b", 0.1999, 0.1972, 0.6883], ["Mg", "4b", 0.3278, 0.3282, 0.0049], ["Mg", "4b", 0.3401, 0.3416, 0.3981], ["Mg", "4b", 0.4404, 0.157, 0.6035], ["Mn", "2a", 0.3157, 0, 0.7018], ["Al", "2a", 0.6212, 0, 0.8161], ["Al", "2a", 0.8157, 0, 0.1826], ["Al", "4b", 0.0973, 0.0912, 0.3773], ["Al", "4b", 0.1806, 0.1835, 0.1862], ["Al", "4b", 0.2272, 0.4076, 0.6387], ["Al", "4b", 0.2753, 0.0894, -0.0012], ["Al", "4b", 0.4974, 0.3172, 0.8172]], "relaxed_in": "r²SCAN", "starting_structure": "a calculated one from the Alexandria database"}, "ground_state": {"method": "r²SCAN", "program": "our DFT code", "energy_above_hull_meV_per_atom": 27, "magnetic_order": "antiferromagnetic"}, "run_times": {"this_property": ["Our DFT code, r²SCAN single point with Bader charges (58 atoms, 90 k-points, spin-polarised): 10 min on 16 vCPUs (AMD EPYC)."]}}